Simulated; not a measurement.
{"material": "Hf0.5Zr0.5O2 with Ga on 6.25% of the cation sites and compensating vacancies on 1.56% of the O sites, as a (111) film at 0% biaxial strain", "series": ["Hf0.5Zr0.5O2 with 2 X on cation sites and 1 anion vacancy, in a cell of 32 formula units, as a (111) film at 0% strain: the element X changes", "Fluorite oxides with 2 Ga on cation sites and 1 anion vacancy, in a cell of 32 formula units, as a (111) film at 0% strain: the host changes", "Hf0.5Zr0.5O2 with 2n Ga on cation sites and n anion vacancies, in a cell of 32 formula units, as a (111) film at 0% strain: the number n changes", "Hf0.5Zr0.5O2 with 2 Ga on cation sites and 1 anion vacancy, in a cell of 32 formula units, as a (111) film: the strain changes"], "method": "Plane-wave PAW DFT in our DFT code, with static nuclei, in a neutral periodic cell of 32 formula units, Hf15Zr15Ga2O63. Structures were searched with the learned potential PET-MAD, which also proposed the steps, and relaxed on r²SCAN+rVV10's forces at the k-point (¼, ¼, ¼). Values in r²SCAN, PBEsol and LDA are each relaxed again in that functional, on its own lattice, and HSE06's are single points on the r²SCAN+rVV10 structures. Energies, gaps and charges are taken on four k-points that include Γ, after a search for lower electronic states, which also tries spin in the main method, and in the others if the gap is narrow. A gap is between the last filled and the first empty level there, a defect's included. The smooth cutoff is centred at 570 eV, or 510 eV in HSE06. The film is a bulk cell with no surfaces, whose plane is held at this strain from the same composition's stress-free polar phase (positive is tensile). It can stretch and shear out of that plane. The polar phase's long axis is a, its polar and spacer layers alternate along b, and its polar axis is c. Space groups are those of the pure oxides. The starting state was tested for a plateau by relaxing its atoms further, towards 0.001 eV/Å, and then its cell if they moved, and any fall of over 0.5 meV per formula unit was kept. The reversed states and any minimum on a route weren't tested so. The cations are in one fixed quasi-random arrangement. Coordinations are Hoppe's effective ones, with their weighted bond lengths. The dopants' and vacancies' sites aren't searched again in the reversed state, so it can differ in energy. Uniform reversal is a climbing elastic band on which the rows of anions along c are held in step, as is the ions' net shift along a and b. The atoms are otherwise free. A barrier is its top over the starting state. That top wasn't tested for a second unstable direction, so a lower way may lie beside it. The polarisation is half the charge that a reversal moves along c, by Berry phases. Those phases, and the images' and the reversed state's energies, are at (¼, ¼, ¼). The steepest slope is the field along c at which the band's own path would run downhill throughout. Nothing is relaxed in a field, so it only estimates the intrinsic coercive field. Real films switch by nuclei and moving walls, at lower fields. The free path holds no atoms, and its barrier depends on the cell's size. It was searched with PET-MAD, on which its way between the saddles rests. The other methods have only the saddle that is highest in the main one.", "known_errors": ["The checks against measurements give mean differences, for r²SCAN+rVV10 unless another method is named. Our marks were set beforehand. A value's is in brackets, and changes between compositions or stresses have to be within 50% of their size, with 80% going the right way.", "The polarisation by the tetragonal route, against spontaneous ones inferred from Y-doped HfO2 films: 12% off on 3 values (mark 20%). This met our marks.", "That polarisation, against √3 times the remanent one of (111) HfO2 films with Ce, Y or Zr: 2.1 times as large on 5 values (mark 20%); the changes are 46% off; 2 of 2 go the right way. This missed our marks. A remanent value counts only the part of a film that is polar and switches.", "The steepest slope of a uniform reversal's energy against its polarisation, on the route where it's least, against the coercive fields along c of (111) HfO2 films with Ce, Y or Zr: 7.7 times as large on 5 values (mark 50%). This missed our marks. Films switch by nuclei and moving walls.", "Barriers have no measured values. Other dopants weren't checked, nor the effects of vacancies or strain.", "VASP's r²SCAN+rVV10 differs by 4% on 22 barriers (of 74 meV per formula unit on average).", "In undoped crystals, on 24 barriers (of 106 meV per formula unit on average), the differences from the RPA are 5% for r²SCAN+rVV10, 7% for r²SCAN, 5% for PBEsol, 9% for LDA and 12% for HSE06.", "The free path is searched twice, the second time harder, and the lower sound one is kept. ", "Our DFT code warns that the Berry phases' mesh is coarse, but 2×2×4 k-points changed 15 polarisations by 0.3% at most.", "Another quasi-random arrangement of the dopants changed 48 uniform barriers by 11% on average, and 37 meV per formula unit at most."], "starting_state": {"r²SCAN+rVV10": {"a_b_c_A": [5.244, 5.028, 5.054], "volume_per_cation_site_A3": 33.32, "by_element": {"Ga": {"coordination": 5.0, "bond_A": 1.963, "bader_charge_e": 2.01}, "Hf": {"coordination": 6.7, "bond_A": 2.127, "bader_charge_e": 2.73}, "Zr": {"coordination": 6.5, "bond_A": 2.135, "bader_charge_e": 2.69}, "O": {"coordination": 3.3, "bond_A": 2.121, "bader_charge_e": -1.35}}, "mean_anion_shifts_from_fluorite_A": {"tetragonal_along_a": 0.351, "polar_along_c": 0.247, "antipolar_along_c": 0.249}, "mean_stress_in_the_plane_GPa": -0.2}, "gap_eV": {"r²SCAN+rVV10": 4.02, "HSE06": 5.15}}, "uniform_reversal": {"by the tetragonal structure": {"motion": "The threefold oxygens go back through their fluorite sites, and the same layers end polar.", "barrier_meV_per_formula_unit": {"r²SCAN+rVV10": 45.3, "r²SCAN": 41.6, "PBEsol": 42.9, "LDA": 44.5, "HSE06": 39.7}, "polarisation_uC_per_cm2": {"r²SCAN+rVV10": 44.7, "r²SCAN": 42.3, "PBEsol": 45.7, "LDA": 48.0}, "steepest_slope_as_a_field_there_and_back_MV_per_cm": {"r²SCAN+rVV10": [8.2, 4.6], "r²SCAN": [7.8, 4.0], "PBEsol": [7.9, 4.7], "LDA": [7.8, 4.6]}, "reversed_state's_energy_meV_per_formula_unit": {"r²SCAN+rVV10": 35.2, "r²SCAN": 33.1, "PBEsol": 32.3, "LDA": 36.3}, "r²SCAN+rVV10": {"tetragonal_minimum": "a distorted one, in which only 69% of the Hf and Zr that could have eight bonds keep them", "polarisation_normal_to_the_film_uC_per_cm2": 26.0, "anions'_mean_travel_against_the_cations_A": 0.482, "effective_charge_of_an_anion_over_that_travel_e": -1.96, "images": {"charge_switched_uC_per_cm2": [0.0, 6.5, 13.2, 19.5, 25.3, 37.0, 48.2, 53.8, 61.2, 68.1, 73.6, 82.5, 89.3], "energy_meV_per_formula_unit": [0.0, 5.4, 16.1, 25.3, 28.0, 22.2, 17.5, 23.0, 35.4, 43.6, 45.5, 39.6, 35.2], "largest_force_left_eV_per_A": 0.03}}, "top": {"r²SCAN+rVV10": {"a_b_c_A": [5.257, 5.048, 5.068], "angles_deg": [89.7, 89.8, 89.6], "volume_per_cation_site_A3": 33.62, "by_element": {"Ga": {"coordination": 4.6, "bond_A": 1.948, "bader_charge_e": 2.01}, "Hf": {"coordination": 6.2, "bond_A": 2.116, "bader_charge_e": 2.73}, "Zr": {"coordination": 6.1, "bond_A": 2.122, "bader_charge_e": 2.69}, "O": {"coordination": 3.1, "bond_A": 2.109, "bader_charge_e": -1.35}}, "mean_anion_shifts_from_fluorite_A": {"tetragonal_along_a": 0.339, "polar_along_c": -0.146, "antipolar_along_c": -0.146}, "mean_stress_in_the_plane_GPa": 0.2}, "gap_eV": {"r²SCAN+rVV10": 4.04, "HSE06": 5.17}}}, "with the layers changing roles": {"motion": "The spacer layers turn polar as the polar ones turn into spacers. Halfway is the Pbcn structure, or the tetragonal one where the antipolar shift vanishes.", "barrier_meV_per_formula_unit": {"r²SCAN+rVV10": 43.3, "r²SCAN": 41.3, "PBEsol": 42.5, "LDA": 43.3, "HSE06": 39.5}, "polarisation_uC_per_cm2": {"r²SCAN+rVV10": 44.9, "r²SCAN": 42.6, "PBEsol": 45.9, "LDA": 48.1}, "steepest_slope_as_a_field_there_and_back_MV_per_cm": {"r²SCAN+rVV10": [8.5, 6.9], "r²SCAN": [8.8, 6.3], "PBEsol": [8.1, 6.8], "LDA": [7.4, 6.5]}, "reversed_state's_energy_meV_per_formula_unit": {"r²SCAN+rVV10": 21.3, "r²SCAN": 20.0, "PBEsol": 20.5, "LDA": 23.7}, "antipolar_shift_near_halfway_A": {"r²SCAN+rVV10": 0.05, "r²SCAN": 0.04, "PBEsol": 0.04, "LDA": 0.04}, "r²SCAN+rVV10": {"polarisation_normal_to_the_film_uC_per_cm2": 26.2, "anions'_mean_travel_against_the_cations_A": 0.485, "effective_charge_of_an_anion_over_that_travel_e": -1.95, "images": {"charge_switched_uC_per_cm2": [0.0, 6.2, 11.4, 15.1, 19.4, 24.8, 32.9, 48.7, 58.9, 66.5, 76.0, 83.1, 89.8], "energy_meV_per_formula_unit": [0.0, 4.1, 11.6, 18.4, 24.7, 29.2, 29.5, 32.6, 40.9, 43.4, 35.7, 26.0, 21.3], "largest_force_left_eV_per_A": 0.03}}, "top": {"r²SCAN+rVV10": {"a_b_c_A": [5.248, 5.046, 5.066], "angles_deg": [89.7, 89.9, 89.7], "volume_per_cation_site_A3": 33.54, "by_element": {"Ga": {"coordination": 4.6, "bond_A": 1.941, "bader_charge_e": 2.0}, "Hf": {"coordination": 6.2, "bond_A": 2.117, "bader_charge_e": 2.73}, "Zr": {"coordination": 6.2, "bond_A": 2.128, "bader_charge_e": 2.69}, "O": {"coordination": 3.1, "bond_A": 2.111, "bader_charge_e": -1.35}}, "mean_anion_shifts_from_fluorite_A": {"tetragonal_along_a": 0.322, "polar_along_c": -0.105, "antipolar_along_c": 0.118}, "mean_stress_in_the_plane_GPa": 0.6}, "gap_eV": {"r²SCAN+rVV10": 4.16, "HSE06": 5.28}}}, "across the cation planes": {"motion": "The threefold oxygens go on through a plane of cations, by the Pbcm structure. That moves charge the opposite way to the other two routes.", "barrier_meV_per_formula_unit": {"r²SCAN+rVV10": 142.0, "r²SCAN": 155.0, "PBEsol": 141.6, "LDA": 138.4, "HSE06": 170.3}, "polarisation_uC_per_cm2": {"r²SCAN+rVV10": 71.3, "r²SCAN": 72.6, "PBEsol": 70.5, "LDA": 70.4}, "steepest_slope_as_a_field_there_and_back_MV_per_cm": {"r²SCAN+rVV10": [16.2, 15.4], "r²SCAN": [16.9, 16.1], "PBEsol": [16.3, 15.9], "LDA": [16.9, 16.7]}, "reversed_state's_energy_meV_per_formula_unit": {"r²SCAN+rVV10": 7.6, "r²SCAN": 7.2, "PBEsol": 6.5, "LDA": 7.2}, "r²SCAN+rVV10": {"polarisation_normal_to_the_film_uC_per_cm2": 41.5, "anions'_mean_travel_against_the_cations_A": 0.745, "effective_charge_of_an_anion_over_that_travel_e": -2.02, "images": {"charge_switched_uC_per_cm2": [0.0, 7.5, 18.2, 33.3, 52.2, 73.3, 92.9, 109.3, 123.3, 134.6, 142.5], "energy_meV_per_formula_unit": [0.0, 8.1, 39.5, 82.6, 122.6, 141.8, 127.9, 92.0, 49.5, 17.1, 7.6], "largest_force_left_eV_per_A": 0.07}}, "top": {"r²SCAN+rVV10": {"a_b_c_A": [5.255, 4.97, 5.012], "angles_deg": [91.2, 90.4, 90.5], "volume_per_cation_site_A3": 32.72, "by_element": {"Ga": {"coordination": 5.0, "bond_A": 1.972, "bader_charge_e": 1.99}, "Hf": {"coordination": 6.3, "bond_A": 2.121, "bader_charge_e": 2.72}, "Zr": {"coordination": 6.2, "bond_A": 2.128, "bader_charge_e": 2.67}, "O": {"coordination": 3.1, "bond_A": 2.102, "bader_charge_e": -1.35}}, "mean_anion_shifts_from_fluorite_A": {"tetragonal_along_a": 0.366, "polar_along_c": 0.627, "antipolar_along_c": 0.626}, "mean_stress_in_the_plane_GPa": 1.5}, "gap_eV": {"r²SCAN+rVV10": 3.8, "HSE06": 4.92}}}}, "easiest_uniform_route": {"r²SCAN+rVV10": "with the layers changing roles or by the tetragonal structure (within 2 meV)", "r²SCAN": "with the layers changing roles or by the tetragonal structure (within 2 meV)", "PBEsol": "with the layers changing roles or by the tetragonal structure (within 2 meV)", "LDA": "with the layers changing roles or by the tetragonal structure (within 2 meV)", "HSE06": "with the layers changing roles or by the tetragonal structure (within 2 meV)"}, "lowest_free_path_found": {"search": "PET-MAD relaxed 14 paths, towards 3 reversed states. The one that was kept, by its r²SCAN+rVV10 top, began as the route with the layers changing roles, taken as a moving front. It has 2 high summits in PET-MAD, of which r²SCAN+rVV10 refined 1.", "barrier_meV_per_formula_unit": {"r²SCAN+rVV10": 29.7, "r²SCAN": 27.7, "PBEsol": 28.9, "LDA": 30.6, "HSE06": 25.5}, "r²SCAN+rVV10": {"barrier_eV_per_cell": 0.95, "barrier_over_the_lowest_uniform_one": 0.69, "rows_of_oxygen_at_the_top": {"under a fifth of the way": 1, "on their way": 5, "over four fifths of the way": 10}}, "top": {"r²SCAN+rVV10": {"a_b_c_A": [5.252, 5.037, 5.074], "angles_deg": [89.7, 89.7, 89.8], "volume_per_cation_site_A3": 33.56, "by_element": {"Ga": {"coordination": 4.3, "bond_A": 1.915, "bader_charge_e": 2.0}, "Hf": {"coordination": 6.5, "bond_A": 2.125, "bader_charge_e": 2.73}, "Zr": {"coordination": 6.2, "bond_A": 2.129, "bader_charge_e": 2.69}, "O": {"coordination": 3.2, "bond_A": 2.114, "bader_charge_e": -1.35}}, "mean_anion_shifts_from_fluorite_A": {"tetragonal_along_a": 0.337, "polar_along_c": -0.152, "antipolar_along_c": 0.167}, "mean_stress_in_the_plane_GPa": 0.6}, "gap_eV": {"r²SCAN+rVV10": 4.08, "HSE06": 5.19}}}, "changes": {"from": "Hf0.5Zr0.5O2 with Ga on 6.25% of the cation sites and compensating vacancies on 1.56% of the O sites, stress-free", "the barrier to uniform reversal by the tetragonal structure, in meV per formula unit": {"r²SCAN+rVV10": -0.1, "r²SCAN": -0.9, "PBEsol": -0.2, "LDA": 0.2, "HSE06": -1.1, "methods_agree_on_the_sign": "too close to tell"}, "the barrier to uniform reversal with the layers changing roles, in meV per formula unit": {"r²SCAN+rVV10": 0.0, "r²SCAN": 0.0, "PBEsol": 0.1, "LDA": 0.2, "HSE06": -0.9, "methods_agree_on_the_sign": "too close to tell"}, "the barrier to uniform reversal across the cation planes, in meV per formula unit": {"r²SCAN+rVV10": 2.4, "r²SCAN": 2.0, "PBEsol": 1.5, "LDA": 2.3, "HSE06": 0.2, "methods_agree_on_the_sign": "too close to tell"}, "the barrier on the lowest free path found, in meV per formula unit": {"r²SCAN+rVV10": -0.4, "r²SCAN": -0.6, "PBEsol": -0.3, "LDA": -0.3, "HSE06": -1.1, "methods_agree_on_the_sign": "too close to tell"}, "the polarisation that reverses by the tetragonal structure, in μC/cm²": {"r²SCAN+rVV10": 0.0, "r²SCAN": 0.0, "PBEsol": 0.1, "LDA": 0.1, "methods_agree_on_the_sign": "too close to tell"}, "the polarisation that reverses across the cation planes, in μC/cm²": {"r²SCAN+rVV10": 0.0, "r²SCAN": -0.1, "PBEsol": -0.1, "LDA": -0.1, "methods_agree_on_the_sign": "too close to tell"}}, "r²SCAN+rVV10_structure_at_the_top_with_the_layers_changing_roles": {"cell_A": [[10.495, 0.039, 0.012], [0.009, 10.092, 0.012], [0.009, 0.039, 10.132]], "fractional_positions": {"Ga": "0.9979 0.0011 0.0138; 0.2330 0.5050 0.2735", "Hf": "0.0102 0.9957 0.5286; 0.9913 0.2484 0.7760; 0.0142 0.4957 0.5173; 0.9950 0.7593 0.2663; 0.2622 0.2636 0.5201; 0.2615 0.7419 0.5076; 0.4969 0.2532 0.2774; 0.4873 0.2590 0.7837; 0.5107 0.4976 0.0312; 0.5135 0.4947 0.5246; 0.4961 0.7485 0.2743; 0.7356 0.9950 0.7764; 0.7575 0.2490 0.0257; 0.7610 0.2501 0.5274; 0.7565 0.7551 0.0275", "Zr": "0.9965 0.2444 0.2620; 0.0071 0.5016 0.0209; 0.9777 0.7515 0.7664; 0.2413 0.0083 0.2701; 0.2570 0.0186 0.7550; 0.2576 0.2718 0.0372; 0.2429 0.5010 0.7709; 0.2594 0.7484 0.0311; 0.5011 0.9961 0.0286; 0.5053 0.9937 0.5233; 0.4839 0.7542 0.7759; 0.7453 0.9979 0.2746; 0.7518 0.4950 0.2750; 0.7398 0.4910 0.7758; 0.7562 0.7496 0.5200", "O": "0.1572 0.1334 0.1399; 0.0853 0.1103 0.3789; 0.1611 0.1181 0.6161; 0.0838 0.0871 0.8718; 0.1001 0.3755 0.1464; 0.1610 0.3802 0.3966; 0.1037 0.3664 0.6487; 0.1434 0.3742 0.8978; 0.1649 0.6137 0.1357; 0.0900 0.6212 0.3781; 0.1618 0.6122 0.6226; 0.0924 0.6403 0.8863; 0.0979 0.8729 0.1088; 0.1495 0.8670 0.3884; 0.1029 0.8767 0.6699; 0.4080 0.1456 0.1294; 0.3409 0.1293 0.3857; 0.4073 0.1291 0.6417; 0.3289 0.1571 0.8789; 0.3531 0.3995 0.1638; 0.4141 0.3616 0.4169; 0.3548 0.3803 0.6551; 0.3950 0.3927 0.9054; 0.4183 0.6531 0.1150; 0.3431 0.6203 0.3709; 0.4119 0.6341 0.6264; 0.3318 0.6461 0.8737; 0.3511 0.8881 0.1488; 0.4005 0.8690 0.3979; 0.3494 0.8777 0.6388; 0.3751 0.8914 0.8948; 0.6573 0.1095 0.1264; 0.5878 0.1097 0.3782; 0.6641 0.1050 0.6240; 0.5780 0.1044 0.8744; 0.6055 0.3645 0.1507; 0.6566 0.3679 0.4004; 0.6033 0.3610 0.6508; 0.6419 0.3611 0.9017; 0.6636 0.6080 0.1257; 0.5941 0.6109 0.3784; 0.6658 0.6037 0.6236; 0.5801 0.6044 0.8718; 0.6007 0.8651 0.1472; 0.6476 0.8668 0.3969; 0.5997 0.8633 0.6490; 0.6385 0.8625 0.8996; 0.9088 0.1226 0.1201; 0.8371 0.1414 0.3750; 0.9146 0.1357 0.6272; 0.8279 0.1450 0.8683; 0.8539 0.3730 0.1476; 0.9068 0.3813 0.3956; 0.8549 0.3767 0.6511; 0.8966 0.3814 0.8992; 0.9114 0.6341 0.1286; 0.8432 0.6420 0.3724; 0.9113 0.6335 0.6236; 0.8335 0.6376 0.8776; 0.8461 0.8685 0.1590; 0.9028 0.8842 0.3997; 0.8482 0.8802 0.6483; 0.8958 0.8865 0.9040"}}, "run_times": ["tighter r²SCAN+rVV10 relaxations of the phases in our DFT code, 5 runs (95 atoms): 66 to 153 s each on 8 vCPUs (AMD EPYC, Intel Xeon).", "one route's r²SCAN+rVV10 relaxations and elastic bands in our DFT code, with starts and steps from PET-MAD, 4 runs (95 atoms): 1,160 to 2,789 s each on 8 vCPUs (AMD EPYC, Intel Xeon).", "a search for paths with PET-MAD, and its r²SCAN+rVV10 saddles in our DFT code, 2 runs (95 atoms): 1,881 to 2,304 s each on 16 vCPUs (Intel Xeon).", "r²SCAN+rVV10 single points in our DFT code, with a search for lower electronic states and Bader charges (95 atoms): 2,467 s on 8 vCPUs (Intel Xeon).", "the phases, bands and saddle relaxed again in r²SCAN, in our DFT code, with steps from PET-MAD (95 atoms): 2,375 s on 8 vCPUs (Intel Xeon).", "tighter r²SCAN relaxations of the phases in our DFT code (95 atoms): 304 s on 8 vCPUs (AMD EPYC).", "r²SCAN single points in our DFT code, with a search for lower electronic states (95 atoms): 1,192 s on 8 vCPUs (Intel Xeon).", "the phases, bands and saddle relaxed again in PBEsol, in our DFT code, with steps from PET-MAD (95 atoms): 3,903 s on 8 vCPUs (Intel Xeon).", "tighter PBEsol relaxations of the phases in our DFT code (95 atoms): 743 s on 8 vCPUs (Intel Xeon).", "PBEsol single points in our DFT code, with a search for lower electronic states (95 atoms): 179 s on 8 vCPUs (Intel Xeon).", "the phases, bands and saddle relaxed again in LDA, in our DFT code, with steps from PET-MAD (95 atoms): 4,902 s on 8 vCPUs (Intel Xeon).", "tighter LDA relaxations of the phases in our DFT code (95 atoms): 419 s on 8 vCPUs (Intel Xeon).", "LDA single points in our DFT code, with a search for lower electronic states (95 atoms): 118 s on 8 vCPUs (AMD EPYC).", "HSE06 single points in our DFT code, with a search for lower electronic states (95 atoms): 2,526 s on 16 vCPUs (AMD EPYC).", "r²SCAN+rVV10 single points in our DFT code, with a search for lower electronic states and Berry phases (95 atoms): 1,717 s on 8 vCPUs (AMD EPYC).", "r²SCAN single points in our DFT code, with a search for lower electronic states and Berry phases (95 atoms): 1,692 s on 8 vCPUs (AMD EPYC).", "PBEsol single points in our DFT code, with a search for lower electronic states and Berry phases (95 atoms): 641 s on 8 vCPUs (AMD EPYC).", "LDA single points in our DFT code, with a search for lower electronic states and Berry phases (95 atoms): 591 s on 8 vCPUs (AMD EPYC)."]}